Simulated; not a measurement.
{"formula": "Na2TlAsBr6", "space_group": "R3", "property": "spin–orbit splittings at the band edges", "method": {"name": "r²SCAN with spin–orbit coupling", "program": "dft", "known_error": "In our tests on 11 semiconductors with no atom heavier than tellurium, r²SCAN's split-off energies were typically 5% under the measured ones (in Carrier and Wei, arXiv:cond-mat/0403409), while its gaps are usually too narrow, and its spin splittings have had only one test against measurement (Sakano et al., arXiv:1205.3005)."}, "notes": ["The bands, and so the gap, were made self-consistent with spin–orbit coupling, with no atom moved.", "Coordinates of k are in the reciprocal axes of the conventional cell.", "The remaining notes are on the crystal's structure and ground state.", "Without spin–orbit coupling, the gap in r²SCAN+rVV10 of a halide of Tl or Pb is typically about 10% too narrow.", "With spin–orbit coupling a gap in r²SCAN+rVV10 is usually too narrow, so it needn't be nearer the real one than the gap without."], "structure": {"cell": {"a": 7.303, "c": 20.07}, "sites": [["Na", "3a", 0, 0, 0], ["Na", "3a", 0, 0, 0.4783], ["Tl", "3a", 0, 0, 0.186], ["As", "3a", 0, 0, 0.6684], ["Br", "9b", 0.0042, 0.3084, 0.7436], ["Br", "9b", 0.0418, 0.737, 0.5881]], "relaxed_in": "r²SCAN+rVV10", "starting_structure": "a calculated one from the Alexandria database"}, "values": {"r²SCAN_gap_without_the_coupling_eV": 2.48, "r²SCAN_gap_with_the_coupling_eV": 2.24, "valence_top_at": "near k = (0, 0.01, 0.01)", "conduction_bottom_at": "near k = (0.03, 0.03, 0)", "valence_spin_splitting_meV": 5, "valence_spin_splitting_coefficient_α_eV_Å": 0.17, "conduction_spin_splitting_meV": 49, "conduction_spin_splitting_coefficient_α_eV_Å": 0.54}, "ground_state": {"method": "r²SCAN+rVV10", "program": "dft", "energy_above_hull_meV_per_atom": 57, "magnetic_order": "none"}, "notes_on_the_results": {"notes": ["Without the coupling, neither edge is a threefold level that lies clear of the other bands, so no split-off energy is given.", "Spins at the valence edge: the band's two branches lie 4.8 meV apart. The edge lies 0.014 Å⁻¹ from Γ, where time reversal makes them meet, and 1.1 meV higher than the band there. Near Γ they part by 2αk, with a linear coefficient α of 0.17 eV Å across [0 0 1] and next to nothing along it. The spins mix Rashba's pattern with a radial one. Their component along any one axis makes up at most 49% of their squared length, with each direction of k weighted by its splitting squared. Rashba's pattern makes up 81% of the spins' squared length, with the same weights.", "Spins at the conduction edge: the band's two branches lie 49 meV apart. The edge lies 0.048 Å⁻¹ from Γ, where time reversal makes them meet, and 16 meV lower than the band there. Near Γ they part by 2αk, with a linear coefficient α of 0.54 eV Å across [0 0 1] and 0.46 along it. The spins keep mostly to one axis, along [0 0 1]. Their component along it makes up 93% of their squared length, with each direction of k weighted by its splitting squared. But the spin–orbit field that splits the branches keeps less to one axis than the spins do, since they follow it more fully along some axes than along others. The field's share, which is the largest α² over the sum of α² along α's three principal axes, is 37%, and counts as the overall share. Rashba's pattern makes up 7% of the spins' squared length, with the same weights."]}, "run_times": {"this_property": ["r²SCAN single point, 2 runs (10 atoms): 11 s (50 k-points) and 18 s (5×5×5 k-mesh) on 4 vCPUs (Intel Xeon).", "r²SCAN single point with band energies, 4 runs (10 atoms, 50 k-points): from 14 s (bands at 19 k-points) to 22 s (bands at 37 k-points) on 4 vCPUs (Intel Xeon), summing to 71 s.", "r²SCAN+SOC single point with band energies (10 atoms, 50 k-points, with a search for the band edges over many further k-points): 40 s on 16 vCPUs (Intel Xeon).", "Together these used 17 vCPU-minutes."]}}